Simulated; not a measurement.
{"formula": "LaMg2NbN4", "space_group": "Pmn2_1", "property": "surface energy and band edges", "of": {"face": "(0 1 0)", "termination": "Mg2N2, with N at 0.72 Å beneath it as cut"}, "method": {"name": "r²SCAN on a slab, with HSE06 for the band edges that are marked so", "program": "dft", "known_error": "In our tests on ten faces, ionisation energies were on average 0.4 eV off in HSE06 and 0.8 in r²SCAN, and up to 1.1 and 1.7 too low (MgO), and seven faces' affinities 0.3 and 0.4 eV off on average, and up to 0.9 and 1.2; the surface energy is untested."}, "notes": ["The band edges are the crystal's own, and leave out the face's states in the gap.", "The cut breaks 9.9 Mg–N (2.08 Å) bonds per nm², for the two new faces together.", "The slab is bare and stoichiometric. A learned potential (PET-OMat) chose its cut and starting positions, from which r²SCAN relaxed it, with its middle held. A reconstruction may have been missed.", "The remaining notes are on the crystal's structure and ground state.", "The gap in r²SCAN is typically 20 to 30% too narrow, by our tests."], "caution": "Some of these results are doubtful; see the notes after them.", "structure": {"cell": {"a": 7.4, "b": 5.938, "c": 5.465}, "sites": [["La", "2a", 0, 0.1776, 0], ["Mg", "4b", 0.2493, 0.3316, 0.4846], ["Nb", "2a", 0, 0.8056, 0.4797], ["N", "2a", 0, 0.1352, 0.5322], ["N", "2a", 0, 0.786, 0.1245], ["N", "4b", 0.2162, 0.6608, 0.6055]], "relaxed_in": "r²SCAN", "starting_structure": "a calculated one from the Alexandria database", "slab": {"atoms": 48, "thickness_A": 17.8, "surface_cell": {"a": 5.46, "b": 7.4, "gamma": 90.0}}}, "values": {"surface_energy_J_per_m2": 1.08, "ionisation_energy_eV": 4.86, "electron_affinity_eV": 2.02, "ionisation_energy_hse06_eV": 5.33, "electron_affinity_hse06_eV": 1.83, "gap_at_face_eV": 2.25, "filled_surface_states_above_valence_top_eV": 0.41, "empty_surface_states_below_conduction_bottom_eV": 0.17, "tensile_surface_stress_averaged_over_directions_N_per_m": -0.5, "outer_atoms_move_out_from_slab_middle_A": {"Mg": -0.24, "N": -0.12}}, "ground_state": {"method": "r²SCAN", "program": "dft", "energy_above_hull_meV_per_atom": 10, "magnetic_order": "none"}, "notes_on_the_results": {"notes": ["The surface stress isn't converged with thickness: a thinner slab gives -0.7 N/m."]}, "run_times": {"this_property": ["The learned potential PET-OMat, first guess at the structure, which DFT may not use (16 atoms): 15 s on 4 vCPUs (AMD EPYC).", "The learned potential PET-OMat, screening and relaxations of candidate slabs, 4 runs (at most 128 atoms): from 65 s (1 face) to 7.2 min (13 faces) on 16 vCPUs, summing to 13 min.", "r²SCAN relaxation in a fixed cell, 6 runs (cell with vacuum): from 18 s (32 atoms, 9 k-points, 5 steps) to 2.5 min (144 atoms, 5 k-points, 6 steps) on 16 vCPUs (AMD EPYC), summing to 5.3 min.", "r²SCAN single point, 7 runs: from 14 s (16 atoms, 60 k-points) to 42 s (16 atoms, 240 k-points) on 4 vCPUs (AMD EPYC), summing to 2.8 min.", "r²SCAN single point, 13 runs: from 14 s (48 atoms, 6 k-points, cell with vacuum) to 4.8 min (96 atoms, 40 k-points, cell with vacuum) on 16 vCPUs (AMD EPYC), summing to 17 min.", "r²SCAN single point with band energies, 3 runs (12 k-points, cell with vacuum): from 53 s (48 atoms, bands at 22 k-points) to 6.5 min (144 atoms, bands at 13 k-points) on 16 vCPUs (AMD EPYC), summing to 9.3 min.", "r²SCAN single point with band energies, 2 runs (16 atoms, bands at 1 k-point): 12 s (36 k-points) and 15 s (54 k-points) on 4 vCPUs (AMD EPYC).", "HSE06 single point with band energies (16 atoms, 54 k-points, bands at 2 k-points): 25 s on 16 vCPUs (AMD EPYC).", "HSE06 single point, 3 runs (cell with vacuum): from 44 s (32 atoms, 6 k-points) to 5.3 min (96 atoms, 3 k-points) on 16 vCPUs (AMD EPYC), summing to 7.3 min.", "Together these used 14 vCPU-hours.", "These runs were for 5 cuts of its faces together."]}}